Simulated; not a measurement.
{"formula": "MnS", "space_group": "Fm-3m", "property": "thermal expansion", "method": {"name": "the quasi-harmonic approximation to first order (Grüneisen's relation), by finite displacements in r²SCAN", "program": "The DFT code for the forces and stresses, with our own scripts for the phonons and their sums", "known_error": "In our test of r²SCAN on 31 insulators without moments, mostly simple and all bonded in three dimensions, the mean coefficient near 300 K was typically 9% from the measured one, and nine in ten were within 20%."}, "notes": ["The phonons are frozen waves at 7 special wavevectors, in supercells of up to 16 atoms, with the crystal pulled and pushed by up to 0.8%.", "The modes and the stiffness are kept as at 0 K, so above 300 K a real crystal's coefficient usually rises further than these do.", "The full quasi-harmonic approximation, which lets the crystal soften as it swells, tends to overshoot in insulators. Here the full approximation takes each frequency as a straight line in the strain. In our test on seven cubic crystals, a fifth to a third of its rise over the first-order value came from that simplification.", "In our test, a finer set of wavevectors typically moved the Grüneisen parameter of a group of modes by under 0.1, but by up to 0.4, and its mean frequency by up to 6%.", "The listed modes are at the volume of 0 K, and their Grüneisen parameters are for pressure from all sides. A single mode's is less sure than a group's, above all at a low frequency.", "Left out are defects, melting and other changes of phase, and any anharmonicity beyond the modes' shift with strain.", "The spins are held in their order of 0 K at every temperature, so the change of volume as that order is lost, as in Invar, is left out too, as is their heat capacity.", "A mean coefficient is over the directions, and at one temperature unless a range is named. The bulk moduli are Reuss's bound. Those at 0 and 300 K are the static lattice's at those temperatures' volumes, so they have only the softening that comes from swelling. The modes are grouped by frequency, and their Grüneisen parameters are weighted by heat capacity. Those, the thermal pressures and any compliances are at the volume of 0 K with zero-point motion, and the mean coefficient is the thermal pressure over three times the modulus there.", "Wavevectors q are in the reciprocal axes of the conventional cell.", "The remaining notes are on the crystal's structure and ground state.", "A real form can lie above another if it is made at high pressure or temperature. DFT can also misrank two forms, as r²SCAN puts rutile above anatase, and hcp Co above bcc.", "The competing phase MnS in space group F-43m has its ions in tetrahedra, and isn't the usual form, which is rock salt.", "r²SCAN can choose the wrong magnetic order, or give one to a crystal that really has none."], "caution": "Some of these results are doubtful; see the notes after them.", "structure": {"cell": {"a": 5.168}, "sites": [["Mn", "4a", 0, 0, 0], ["S", "4b", 0.5, 0.5, 0.5]], "relaxed_in": "r²SCAN", "starting_structure": "a measured one from the Crystallography Open Database"}, "values": {"mean_linear_expansion_at_300_K_1e-6_per_K": 14.6, "mean_linear_expansion_by_temperature_1e-6_per_K": {"100 K": 9.2, "200 K": 13.4, "300 K": 14.6, "400 K": 15.0, "500 K": 15.2, "700 K": 15.4, "1000 K": 15.5, "1300 K": null}, "mean_linear_expansion_from_300_to_1000_K_1e-6_per_K": 15.3, "fully_quasi_harmonic_expansion_at_300_K_1e-6_per_K": 15.7, "mean_gruneisen_parameter_at_300_K": 1.61, "mean_frequency_by_third_of_the_modes_cm-1": {"lowest": 98, "middle": 171, "highest": 252}, "gruneisen_parameter_by_third_of_the_modes": {"lowest": 1.2, "middle": 1.9, "highest": 1.7}, "part_of_mean_expansion_by_third_of_the_modes_1e-6_per_K": {"lowest": 3.9, "middle": 5.8, "highest": 4.9}, "thermal_pressure_at_300_K_MPa_per_K": 3.6, "zero_point_swelling_percent_of_volume": 0.61, "volume_at_300_K_Å3_per_atom": 17.51, "density_at_300_K_g_per_cm3": 4.12, "static_bulk_modulus_GPa": 84, "bulk_modulus_at_0_K_GPa": 82, "bulk_modulus_at_300_K_GPa": 80, "heat_capacity_at_constant_pressure_at_300_K_J_per_K_mol_atoms": 23.9, "specific_heat_at_300_K_J_per_g_K": 0.549, "calculated_wavevectors": [{"at": "q = (1/4, 1/4, 1/4)", "percent_of_zone": 12.5, "modes_as_cm-1_and_gruneisen_parameter": [[82, 2.1], [84, 2.1], [150, 0.9], [165, 3.1], [185, 2.97], [296, 0.94]]}, {"at": "q = (1/2, 1/2, 0)", "percent_of_zone": 12.5, "modes_as_cm-1_and_gruneisen_parameter": [[97, 0.8], [116, 2.3], [173, 2.71], [180, 1.25], [233, 2.16], [276, 1.07]]}, {"at": "q = (3/4, 1/4, 1/4)", "percent_of_zone": 25.0, "modes_as_cm-1_and_gruneisen_parameter": [[93, 1.0], [114, 1.5], [159, 0.7], [207, 2.54], [222, 2.17], [280, 1.38]]}, {"at": "q = (1/2, 0, 0)", "percent_of_zone": 12.5, "modes_as_cm-1_and_gruneisen_parameter": [[72, 0.4], [74, 0.1], [150, 2.1], [188, 2.69], [213, 2.66], [263, 0.9]]}, {"at": "W", "percent_of_zone": 12.5, "modes_as_cm-1_and_gruneisen_parameter": [[89, 0.1], [118, 0.9], [141, 1.6], [226, 1.61], [254, 1.89], [258, 1.96]]}, {"at": "q = (1/2, 1/2, 0)", "percent_of_zone": 12.5, "modes_as_cm-1_and_gruneisen_parameter": [[97, 0.6], [113, 2.4], [165, 2.8], [172, 1.13], [232, 2.13], [276, 1.11]]}, {"at": "q = (3/4, 1/4, 1/4)", "percent_of_zone": 12.5, "modes_as_cm-1_and_gruneisen_parameter": [[94, 1.2], [119, 1.6], [147, 0.3], [189, 2.56], [218, 2.15], [284, 1.44]]}]}, "measured": ["The measured bulk modulus is 74 GPa, with its pressure derivative fixed at 4, by x-ray diffraction under pressure (Sweeney and Heinz, Physics and Chemistry of Minerals, 1993).", "The measured heat capacity is 24.99 J/(K·mol of atoms), at 298 K (assessed by Robie and Hemingway, U.S. Geological Survey Bulletin 2131, 1995).", "A measured heat capacity also includes any share of the spins.", "Measured: bulk modulus 72 GPa (alabandite, powder, isothermal, static compression).", "Measured: bulk modulus 72 GPa.", "Measured: density 4 g/cm³ (green form).", "Measured: density 3.99 g/cm³ (α, pycnometry).", "Measured: heat capacity 50 J/(mol K) (α, 298.15 K).", "Measured: heat capacity 50 J/(mol K) (298.15 K, evaluated table of thermochemical data).", "Measured: volume 17.82 Å³/atom (diffraction)."], "ground_state": {"method": "r²SCAN", "program": "dft", "energy_above_hull_meV_per_atom": 45, "magnetic_order": "antiferromagnetic"}, "notes_on_the_results": {"notes": ["The wavevectors were chosen by the learned potential PET-OMat, which gives 15.9 × 10⁻⁶/K for the mean coefficient at 300 K, on a structure that the potential relaxed and DFT didn't. In our tests such a set typically missed a denser one's mean coefficient by 1%, and one time in ten by 4%.", "By 1300 K its mean length has changed by over 1.7%, beyond which this first-order theory isn't trusted. At face value, and if the crystal stays solid, its mean coefficient is 15.5 × 10⁻⁶/K at 1300 K, which isn't counted as a result.", "No mode at these wavevectors has a negative Grüneisen parameter.", "In DFT the crystal has no imaginary mode at the wavevectors that were calculated for these numbers, near the volume that zero-point motion gives it. It is stable throughout the zone in the learned potential PET-OMat, on a structure that the potential relaxed and DFT didn't.", "A wavevector is listed more than once where its magnetic state makes waves of that name unlike.", "A separate calculation of its harmonic spectrum, by frozen waves, found no imaginary mode at its own wavevectors.", "The remaining notes are on the crystal's structure and ground state.", "The crystal lies 45 meV per atom above another structure of this formula, a measured one (COD 9008854) in space group F-43m.", "In its magnetic order, a distortion strains the crystal by up to 0.4%, which is averaged out in the structure that is given.", "Without a U, the gap in r²SCAN of a compound with moments on an open d shell can be several times too narrow."]}, "run_times": {"this_property": ["The learned potential PET-OMat, relaxation, and quasi-harmonic phonons in supercells (2-atom unit cell): 27 s on 4 vCPUs (AMD EPYC).", "r²SCAN single point, 8 runs (4 atoms, 432 k-points, spin-polarised): 5 to 7 s each on 4 vCPUs (AMD EPYC), summing to 49 s.", "r²SCAN single point, 30 runs (16 atoms, spin-polarised): from 10 s to 26 s (both of those: 72 k-points) on 16 vCPUs, summing to 7.5 min.", "Together these used 2.1 vCPU-hours."]}}